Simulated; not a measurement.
{"formula": "Fe2Ti3W(PO4)6", "space_group": "P1", "property": "relaxed structure and formation energy", "method": {"name": "r²SCAN+U (U = 2.5 eV on Fe, 1.4 eV on Ti and 3 eV on W)", "program": "dft", "known_error": "On oxides and halides with a U in our tests, it missed measured formation enthalpies by 0.03 eV per atom and volumes by 1% on average. Its competing phases and elements may have used any of our builds. Put on one zero, their energies agreed within 0.13 meV per atom in nine of ten, but about one magnetic run in fifty ended in another state."}, "notes": ["A learned potential took the relaxation's first steps, and DFT finished it. No distortion of lower symmetry was looked for, except any that an order of spins or orbitals brings, so the crystal may be unstable against one.", "The values with spin–orbit coupling rest on a further run, with no atom moved and the spins started along c. All the others leave it out.", "The hull is built from a list of measured and predicted phases of these elements, in the same method. Most of those were relaxed by a learned potential and then loosely by DFT, which in a few left the potential's cell as it was.", "The energies of the metals with a U, and of O₂, F₂ and Cl₂, each have a shift that is fitted to measured formation enthalpies.", "A label such as Fe1 counts that element's sites, in the structure's order.", "The formation energy is relative to Fe's fitted energy, Ti's fitted energy, W's fitted energy, black P (measured enthalpies usually start from red P or else from white P, which lies higher) and O₂'s fitted energy.", "The formation energy isn't corrected for spin–orbit coupling.", "The gap in r²SCAN+U may be too narrow, but a U on Mo or W can also open a gap in a crystal that is really a metal.", "The magnetic orders were compared without spin–orbit coupling, which is strong on W, and can change which is lowest.", "r²SCAN+U can choose the wrong magnetic order, or give one to a crystal that really has none.", "With a U, an order of the d orbitals can distort a crystal far more than it really does."], "caution": "Some of these results are doubtful; see the notes after them.", "values": {"formation_energy_eV_per_atom": -2.561, "energy_above_hull_meV_per_atom": 22, "band_gap_eV": 0.88, "gap_is_direct": true, "least_direct_gap_eV": 0.88, "density_g_per_cm3": 3.73, "volume_Å3_per_atom": 12.48, "magnetic_order": "ferrimagnetic", "kind_of_order_is_decided_in_this_method": false, "net_moment_μB_per_formula_unit": 4.0, "band_gap_with_spin_orbit_eV": 0.87, "dimensions_of_bonding": 3, "is_polar": true, "nearest_neighbours_Å": {"P–O": 1.5, "Ti–O": 1.87, "W–O": 2.07, "Fe–O": 2.12}, "neighbours": {"Fe1": "6 O at 2.12 to 2.24 Å [FeO₆ octahedron, angles 77 to 103°]", "Fe2": "6 O at 2.16 to 2.27 Å", "Ti1": "6 O at 1.98 to 2.11 Å [TiO₆ octahedron, angles 79 to 100°]", "Ti2 and Ti3": "6 O at 1.87 to 2.09 Å [TiO₆ octahedron, uneven bonds, angles 77 to 97°]", "W": "6 O at 2.07 to 2.14 Å [WO₆ octahedron, angles 80 to 98°]", "P1, P2, P3, P4, P5 and P6": "4 O at 1.50 to 1.56 Å", "O1, O16 and O20": "1 P at 1.50 Å and 1 W at 2.07 Å (P–O–W 150 to 151°)", "O2, O6, O7, O10, O11, O14, O15, O19 and O22": "1 P at 1.53 to 1.56 Å, 1 Ti at 2.00 to 2.11 Å and 1 Fe at 2.12 to 2.27 Å", "O3, O18 and O23": "1 P at 1.54 to 1.55 Å, 1 W at 2.11 to 2.14 Å and 1 Fe at 2.16 to 2.24 Å", "O4, O5, O8, O9, O12, O13, O17, O21 and O24": "1 P at 1.51 to 1.55 Å and 1 Ti at 1.87 to 1.99 Å (P–O–Ti 149 to 159°)"}, "shortest_distances_of_other_pairs_Å": {"Fe–Ti": 2.9, "Fe–W": 2.94}, "lowest_mixture_of_other_formulas": [{"formula": "FeTi4(PO4)6", "space_group": "R-3", "share_of_atoms": 0.729, "formation_energy_eV_per_atom": -2.76, "structure_is_from": "the Materials Project"}, {"formula": "Fe2P2O7", "space_group": "P2_1/c", "share_of_atoms": 0.122, "formation_energy_eV_per_atom": -2.231, "structure_is_from": "the Materials Project"}, {"formula": "WO(PO4)", "space_group": "P2_12_12_1", "share_of_atoms": 0.078, "formation_energy_eV_per_atom": -2.329, "structure_is_from": "the Materials Project"}, {"formula": "Fe3(PO4)2", "space_group": "P2_1/c", "share_of_atoms": 0.054, "formation_energy_eV_per_atom": -2.156, "structure_is_from": "the Materials Project"}, {"formula": "W", "share_of_atoms": 0.017}], "energy_above_that_mixture_meV_per_atom": 22}, "structure": {"cell": {"a": 8.489, "b": 8.571, "c": 8.576, "alpha": 60.68, "beta": 60.95, "gamma": 60.83}, "sites": [["Fe", "1a", 0, 0, 0], ["Fe", "1a", 0.496, 0.4954, 0.497], ["Ti", "1a", 0.1392, 0.1398, 0.1394], ["Ti", "1a", 0.3519, 0.3488, 0.3505], ["Ti", "1a", 0.6425, 0.6435, 0.6447], ["W", "1a", 0.8591, 0.8575, 0.86], ["P", "1a", 0.0479, 0.4542, 0.7437], ["P", "1a", 0.2532, 0.9496, 0.5371], ["P", "1a", 0.4513, 0.7436, 0.045], ["P", "1a", 0.5388, 0.2518, 0.9516], ["P", "1a", 0.7455, 0.0441, 0.4535], ["P", "1a", 0.9478, 0.5341, 0.2549], ["O", "1a", 0.0233, 0.6092, 0.7971], ["O", "1a", 0.0516, 0.264, 0.9047], ["O", "1a", 0.0988, 0.9475, 0.7312], ["O", "1a", 0.1063, 0.4744, 0.3315], ["O", "1a", 0.185, 0.9839, 0.3867], ["O", "1a", 0.2441, 0.4264, 0.5836], ["O", "1a", 0.259, 0.9052, 0.0487], ["O", "1a", 0.329, 0.107, 0.4797], ["O", "1a", 0.3898, 0.181, 0.9851], ["O", "1a", 0.4128, 0.754, 0.5606], ["O", "1a", 0.4231, 0.5827, 0.2379], ["O", "1a", 0.4801, 0.3252, 0.1099], ["O", "1a", 0.507, 0.6789, 0.8803], ["O", "1a", 0.5588, 0.4125, 0.7584], ["O", "1a", 0.5853, 0.2392, 0.4235], ["O", "1a", 0.6063, 0.7982, 0.0222], ["O", "1a", 0.6791, 0.8798, 0.5076], ["O", "1a", 0.7359, 0.097, 0.9497], ["O", "1a", 0.7513, 0.5546, 0.4145], ["O", "1a", 0.7995, 0.0191, 0.6088], ["O", "1a", 0.8831, 0.5086, 0.6765], ["O", "1a", 0.9061, 0.0496, 0.2629], ["O", "1a", 0.9469, 0.7285, 0.1009], ["O", "1a", 0.9818, 0.3856, 0.1852]], "relaxed_in": "r²SCAN+U (U = 2.5 eV on Fe, 1.4 eV on Ti and 3 eV on W)", "before_relaxation": {"source": "a calculated one from the Materials Project", "space_group": "R3", "cell": {"a": 8.745, "c": 20.986}, "sites": [["Fe", "3a", 0, 0, 0], ["Fe", "3a", 0, 0, 0.4967], ["Ti", "3a", 0, 0, 0.1418], ["Ti", "3a", 0, 0, 0.353], ["Ti", "3a", 0, 0, 0.6427], ["W", "3a", 0, 0, 0.8582], ["P", "9b", 0.0066, 0.7125, 0.2483], ["P", "9b", 0.0365, 0.3695, 0.4136], ["O", "9b", 0.001, 0.2078, 0.8083], ["O", "9b", 0.0122, 0.1796, 0.4177], ["O", "9b", 0.0178, 0.8223, 0.3072], ["O", "9b", 0.0193, 0.8248, 0.9266], ["O", "9b", 0.1436, 0.6706, 0.8543], ["O", "9b", 0.1447, 0.4742, 0.3543], ["O", "9b", 0.1676, 0.4835, 0.7396], ["O", "9b", 0.1726, 0.6915, 0.2404]]}}, "notes_on_the_results": {"notes": ["The crystal's structure is within 0.1 Å of space group R3.", "The crystal's relaxation began in space group R3 with 36 atoms in the primitive cell, and didn't keep that symmetry.", "Through its 6 O, Fe1 shares faces with 1 Ti and 1 W, and corners with 6 P. Through its 6 O, Fe2 shares faces with 2 Ti, and corners with 6 P. Through its 6 O, each Ti shares a face with 1 Fe, and corners with 6 P. Through its 6 O, W shares a face with 1 Fe, and corners with 6 P. Through its 4 O, each P shares corners with 2 Fe, 3 Ti and 1 W.", "No other structure of this formula was found to lie lower.", "The lowest calculated mixture of competing phases rests on the fitted energy of W, with which that metal's compounds are usually off by 0.1 eV for each of its atoms, and seldom by over 0.3. Alloys and other metal-rich compounds of W are left out in r²SCAN+U, and one of them might lower the mixture.", "The magnetic order is undecided, since the lowest states are too close to rank with confidence.", "Occupations of the d shells' natural orbitals, out of 1 for each spin, with U = 2.5 eV on Fe and 1.4 eV on Ti and 3 eV on W: Fe1, majority 1.00 × 2, 0.99 × 3 and minority 0.99, 0.09, 0.06 × 2, 0.02; Fe2, majority 1.00 × 3, 0.99 × 2 and minority 0.98, 0.09, 0.06, 0.02 × 2; Ti1, majority 0.94, 0.21, 0.20, 0.11 × 2 and minority 0.19 × 2, 0.10, 0.09, 0.06; Ti2, majority 0.27 × 2, 0.18 × 2, 0.17 and minority 0.27 × 2, 0.17 × 2, 0.14. Other sites are left out.", "The electrons with a U may settle in several states, and this is the lowest that a search found in this cell. The orbitals with a U have less symmetry than the starting structure, and the atoms were free to follow.", "The band gap is direct, at the zone-boundary point k = (0.5, 0.5, 0.5). Both edges of the gap belong to the minority spin. Here k is in the reciprocal axes of the conventional cell."]}, "run_times": {"relaxation_and_ground_state": ["The learned potential PET-OMat, first guess at the structure, which DFT may not use (36 atoms): 20 s on 4 vCPUs (AMD EPYC).", "r²SCAN+U single point, 2 runs (36 atoms, 3×3×3 k-mesh, spin-polarised): 54 s to 8.0 min each on 16 vCPUs (AMD EPYC).", "r²SCAN+U search for the lowest filling of the orbitals, 3 runs (36 atoms, spin-polarised, light settings): from 8.7 min to 29 min (both of those: 8 k-points) on 4 vCPUs (AMD EPYC), summing to 64 min.", "r²SCAN+U single point, 76 runs: from 25 s (36 atoms, 3×3×3 k-mesh, spin-polarised, light settings) to 9.1 min (72 atoms, 72 k-points, spin-polarised) on 16 vCPUs (AMD EPYC), summing to 3.6 h.", "r²SCAN+U relaxation, 10 runs (spin-polarised): from 3.9 min (36 atoms, 108 k-points, 2 steps) to 14 min (36 atoms, 98 k-points, 17 steps) on 16 vCPUs (AMD EPYC), summing to 73 min.", "r²SCAN+U single point with band energies, 3 runs (36 atoms, spin-polarised): from 42 s (3×3×3 k-mesh, bands at 19 k-points) to 5.3 min (144 k-points, bands at 228 k-points) on 16 vCPUs (AMD EPYC), summing to 9.1 min.", "r²SCAN+U+SOC single point with band energies (36 atoms, 3×3×3 k-mesh, bands at 19 k-points): 2.8 min on 16 vCPUs (AMD EPYC).", "Together these used 88 vCPU-hours."]}}